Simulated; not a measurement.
{"formula": "TbNi4Au", "space_group": "F-43m", "property": "magnetic ordering temperature, exchange couplings and magnons", "method": {"name": "r²SCAN linear response, with a classical Monte Carlo", "program": "Our DFT code and UppASD 6.0.2"}, "notes": ["The spins are turned slightly, with all the electrons free to relax, and the energy is mapped on E = −Σ J e·e over pairs of unit vectors, so a positive J favours parallel spins.", "The Curie–Weiss temperature is much rougher than an ordering temperature, and can have the wrong sign where couplings compete.", "A coupling's neighbours are the number of such pairs that an atom of its first site has, on average.", "The values leave out spin–orbit coupling.", "The remaining notes are on the crystal's structure and ground state.", "Tb is calculated as trivalent, with its 4f electrons held in the core, so their moment and levels are left out. Its PAW file is pslibrary's, regenerated with an added f projector that was set by agreement with VASP.", "The ground state's values with spin–orbit coupling are our DFT code's without it, plus the changes that VASP finds in r²SCAN, since our DFT code can't add it with our PAW files that hold 4f electrons in the core."], "caution": "Some of these results are doubtful; see the notes after them.", "structure": {"cell": {"a": 6.924}, "sites": [["Tb", "4a", 0, 0, 0], ["Ni", "16e", 0.6241, 0.6241, 0.6241], ["Au", "4c", 0.25, 0.25, 0.25]], "relaxed_in": "r²SCAN", "starting_structure": "a calculated one from the Materials Project"}, "values": {"curie_temperature_without_4f_moments_K": 141, "mean_field_temperature_without_4f_moments_K": 231, "curie_weiss_temperature_without_4f_moments_K": 231, "model_keeps_the_order": true, "magnon_bandwidth_meV": 530, "mean_spins_with_what_they_induce_μB": {"Ni": 0.35}, "chief_couplings": [{"pair": "Ni–Ni", "distance_Å": 2.43, "neighbours": 3, "J_meV": 10.8}, {"pair": "Ni–Ni", "distance_Å": 2.47, "neighbours": 3, "J_meV": 7.8}, {"pair": "Ni–Ni", "distance_Å": 4.24, "neighbours": 12, "J_meV": 1.1}, {"pair": "Ni–Ni", "distance_Å": 4.9, "neighbours": 6, "J_meV": -1.5}, {"pair": "Ni–Ni", "distance_Å": 4.9, "neighbours": 6, "J_meV": 0.1}, {"pair": "Ni–Ni", "distance_Å": 6.46, "neighbours": 12, "J_meV": 0.24}, {"pair": "Ni–Ni", "distance_Å": 7.34, "neighbours": 18, "J_meV": {"from": -1.1, "to": 0.4}}]}, "ground_state": {"method": "r²SCAN", "program": "our DFT code", "energy_above_hull_meV_per_atom": 27, "magnetic_order_without_4f_moments": "ferromagnetic"}, "notes_on_the_results": {"notes": ["In this calculation it is a metal. The moment on Tb (0.11 μB) counts as induced, and not as a spin. Induced moments are by Hirshfeld's partitioning. The 4f spins of Tb are left out, since those electrons are held in the core. So these results are for the other spins alone. In the real crystal the 4f spins couple to those, which can change the order, its temperature and its magnons, most where the other spins' own couplings are weak.", "All of one atom's couplings add up to: Ni +59.8 meV. The model fades them out between 12 and 24 Å, and each sum is of the faded ones, though the chief couplings are given whole.", "In the model this order is stable against every small turn, so no spiral, canting or other order lies lower.", "Moments this small change their size as they turn, which the model leaves out, so the temperatures may be wrong by a factor of two or more. Couplings that oppose this order cancel 30% of those that favour it. The Monte Carlo's figure is sensitive to errors in that share.", "The magnons are from linear spin-wave theory without anisotropy, and the stiffness D of ħω = Dq² is 104 meV Å². That is an exchange stiffness A of 0.70 pJ/m. But the long waves depend too much on distant couplings for that to be given as a value. The higher magnons would be broadened by the electrons' spin flips. The model holds these small moments at a fixed size, so its magnons may be far off.", "The response is on a k-mesh of 1,000 points, with a smearing of 0.1 eV.", "A metal's distant couplings converge slowly. In our test on 142 metals of up to 16 atoms, by the force theorem, a k-mesh 1.5 times as fine, with the couplings faded out by 36 Å, changed the mean-field temperature by a median 1%. It changed those stiffnesses and magnon speeds that we would give as values by a median 3%, and one in ten by over 14%, and it reversed the order's stability against small turns in 9 of the metals.", "The remaining notes are on the crystal's structure and ground state.", "Learned potentials relaxed some other structures of this formula and put them higher, and DFT didn't calculate them, so one may still be lower.", "DFT often gives a metal weak moments, outside its 4f shells, that the real one lacks, so this one's may not be real."]}, "run_times": {"this_property": ["Our DFT code, r²SCAN single point (6 atoms, 6×6×6 k-mesh, spin-polarised, light settings): 8 s on 4 vCPUs (AMD EPYC).", "Our DFT code, r²SCAN single point with exchange couplings (6 atoms, 10×10×10 k-mesh, spin-polarised): 8.9 min on 8 vCPUs (Intel Xeon).", "UppASD, classical Heisenberg Monte Carlo temperature scan with the model's ground state and spin waves (4 spins and 5,480 couplings per cell, supercells of some thousands of spins): 7.3 min on 4 vCPUs (AMD EPYC).", "Together these used 1.7 vCPU-hours."]}}